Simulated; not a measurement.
{"formula": "C4H7NO2S", "space_group": "P2_12_12_1", "property": "orbital make-up of the electronic states", "method": {"name": "r²SCAN+rVV10, with Löwdin's projections of the states", "program": "our DFT code", "known_error": "In our tests on 61 crystals, our DFT code and VASP agreed within 0.05 eV on a centre and 1 point on a share nine times in ten, but another choice of orbitals often changes a share by 10 to 60% of itself, and typically moves a centre by 0.1 eV, or by 0.3 for an early metal's d and 0.7 for a metal's p."}, "notes": ["Our DFT code projects the states on free atoms' orbitals, made orthogonal by Löwdin's method, and our own script averages over energy, so counts and shares are approximate.", "A shell's centre is the mean energy of the middle 80% of its filled states, over all its element's atoms, and its marks are the means around their 10% and 90% points. Its count includes its share of the bonds, so a formally empty shell has one too.", "Energies are from the valence-band top, and states are counted down to −12 eV. A shell may have gaps between its marks, so its centre is a mean and needn't be a level. Weight in a distant band can pull a mark far out, and the centre too.", "The shares of the highest filled and the lowest empty state are means over any states that are degenerate with them. Those within 0.3 eV can differ, since a flatter band nearby can outweigh that state.", "The rest of the states lies in shells that aren't named, such as most elements' outer s, or in no orbital, as between the atoms.", "The remaining notes are on the crystal's structure and ground state.", "In a crystal of molecules, the gap in r²SCAN+rVV10 was typically 35 to 45% narrower than by G₀W₀ in our tests."], "caution": "Some of these results are doubtful; see the notes after them.", "structure": {"cell": {"a": 5.618, "b": 9.655, "c": 9.793}, "sites": [["C", "4a", 0.0852, -0.0048, 0.3183], ["C", "4a", 0.0894, 0.5541, 0.416], ["C", "4a", 0.1319, 0.0102, 0.166], ["C", "4a", 0.1265, 0.8099, 0.7794], ["H", "4a", 0.0262, 0.3605, 0.6727], ["H", "4a", 0.0171, 0.9299, 0.6139], ["H", "4a", 0.0919, 0.4546, 0.1612], ["H", "4a", 0.0901, 0.7011, 0.7606], ["H", "4a", 0.1959, 0.9129, 0.1222], ["H", "4a", 0.2188, 0.9289, 0.3665], ["H", "4a", 0.2335, 0.8116, 0.5762], ["O", "4a", 0.0657, 0.6498, 0.5006], ["O", "4a", 0.2253, 0.5151, 0.8917], ["N", "4a", 0.1774, 0.8829, 0.6481], ["S", "4a", 0.1102, 0.171, 0.3827]], "relaxed_in": "r²SCAN+rVV10", "starting_structure": "a measured one from the Crystallography Open Database"}, "values": {"filled_shells": {"C 2p": {"electrons_per_atom": 2.6, "centre_eV": -5.63, "lower_mark_eV": -9.7, "upper_mark_eV": -3.0}, "H 1s": {"electrons_per_atom": 0.6, "centre_eV": -6.34, "lower_mark_eV": -10.6, "upper_mark_eV": -3.1}, "O 2p": {"electrons_per_atom": 4.7, "centre_eV": -2.94, "lower_mark_eV": -6.9, "upper_mark_eV": -0.8}, "N 2p": {"electrons_per_atom": 3.6, "centre_eV": -7.24, "lower_mark_eV": -10.1, "upper_mark_eV": -3.6}, "S 3p": {"electrons_per_atom": 4.0, "centre_eV": -2.17, "lower_mark_eV": -6.1, "upper_mark_eV": -0.1}}, "shares_within_0.3_eV_of_the_valence_band_top_percent": {"S 3p": 74, "O 2p": 11, "H 1s": 6, "C 2p": 5, "N 2p": 1, "the rest": 2}, "shares_within_0.3_eV_of_the_conduction_band_bottom_percent": {"C 2p": 31, "S 3p": 25, "O 2p": 11, "H 1s": 8, "N 2p": 1, "the rest": 23}, "shares_of_the_highest_filled_state_percent": {"S 3p": 77, "O 2p": 10, "H 1s": 5, "C 2p": 5, "N 2p": 1, "the rest": 2}, "shares_of_the_lowest_empty_state_percent": {"C 2p": 31, "S 3p": 30, "O 2p": 9, "H 1s": 4, "N 2p": 2, "the rest": 24}}, "ground_state": {"method": "r²SCAN+rVV10", "program": "our DFT code", "energy_above_hull_meV_per_atom": 159, "magnetic_order": "none"}, "notes_on_the_results": {"notes": ["What a shell has below the lowest energy that is counted, as in the 2s bands of N, O and F, is left out, so its count can be short. That limit may run through a band here, so the marks and centres of H 1s and N 2p may depend on it.", "The remaining notes are on the crystal's structure and ground state.", "Its volume ends 5% smaller than in the measured structure from which it began. The calculation leaves out thermal and zero-point expansion."]}, "run_times": {"this_property": ["Our DFT code, r²SCAN+rVV10 single point with density of states (60 atoms, 45 k-points, 360-point k-mesh for the density of states): 1.9 min on 16 vCPUs (AMD EPYC)."]}}